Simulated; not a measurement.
{"material": "TiNi", "space_group": "Cmcm (63)", "method": "Plane-wave PAW DFT in our DFT code, on a perfect, fully ordered crystal, which may really be disordered, or stable only at another pressure or temperature. The main method, r²SCAN, relaxed it at 0 K within its space group, and searched its primitive cell for a lower electronic or magnetic state. Its Fermi surface is in r²SCAN, PBEsol, LAK (the meta-GGA of Lebeda, Aschebrock and Kümmel) and HSE06, all from that structure and any moments, with no further search. Spin–orbit coupling is left out unless it's named. The interpolated bands were cut into sheets at a row of energies, for a thermal mean at 295 K, and Chambers's formula was summed over the electrons' semiclassical orbits on them, without magnetic breakdown. Except in any section on phonons, the scattering isn't calculated. Every state is assumed to have either the same mean free path λ or the same relaxation time, whose size then cancels from the weak-field Hall coefficient.", "definitions": "The Hall tensor R is that of E = (R B) × J, and is negative for electrons. Its mean is a third of its trace. The Hall density is 1/|eR|, from that mean, and counts the carriers only for a single round pocket. ρλ is the resistivity times an equal path, and its mean is that of the mean conductivity. The Hall mobility is the size of the mean R over the mean resistivity, so in an anisotropic metal it mixes directions. It's left out where the anisotropy is extreme, or puts it above the mobility for every choice of axes. The ballistic conductance is per area of the named plane. x lies along a, y in the plane of a and b, and z at right angles to both.", "tests": "Our tests, as shares of a Hall tensor's largest component (or of 0.5e-10 m³/C, if that is more), for assumed scattering: in the main method, finer meshes and sheets moved about 4,000 metals' tensors at 0 K by a median 0.3%, about one in 100 by over 10%, and the worst by 56%. Our own sum over the triangles stands in for the orbits where the usual sheets failed, where ρλ differs over tenfold between directions, or where the tensors at 0 and 295 K lie very far apart. In PBEsol, VASP with BoltzTraP2 repeated 131 cells of up to 8 atoms within a median 2.5% for equal paths and 5% for equal times, though a tenth were over about 20% off, and the worst 73%. The finer settings moved the mean transverse magnetoresistance at 100 T nm by a median 0.3% of itself and up to 20%, where it's over 0.001%. HSE06's k-mesh is twice as coarse as the others', and neither it nor the phonons' meshes were tested.", "lab_check": "Our Hall coefficients missed their lab check, which was fixed beforehand for equal paths. In 15 nonmagnetic compounds at room temperature, two of them silicides and none an aluminide, the main method's differed from the measured ones by a median 59%, with one sign wrong, and 5 of 14 elements' signs were wrong too. For equal times the compounds' differed by 57%, with no sign wrong. With the phonons' own scattering they differed by 39%, with no sign wrong, in the 14 that gave a value. Most of the measurements are of films or were read off figures, and three doubtful ones were left out. Other studies of three of our worst misses, which we looked for only afterwards, differ from those used by up to tenfold and lie nearer to ours, so these figures may overstate our errors up to twofold.", "series": ["The Ni–Ti system: Hall coefficients", "Crystals in Cmcm with 2 Ni and 2 X in the primitive cell: Hall coefficients"], "doubts": ["Some of these results are doubtful; see the notes after them."], "with_the_phonons'_scattering": {"method": "The linearised Boltzmann equation was solved at 295 K, at each functional's own 0 K lattice and without spin–orbit coupling, with harmonic phonons and their couplings from density-functional perturbation theory. It leaves out thermal expansion, anharmonicity, defects and all other scattering. The mean free path is ρλ over the resistivity, averaged over three axes.", "by_method": {"r²SCAN": {"Hall_coefficient_1e-10_m3_C": {"field along a": -7.79, "field along b": 2.39, "field along c": -4.42, "mean": -3.27}, "resistivity_uohm_cm": {"along a": 20.7, "along b": 35.8, "along c": 25.9, "mean": 26.1}, "mean_free_path_nm": 7.85, "Hall_mobility_cm2_V_s": 13.0, "cell_lengths_A": [2.906, 9.367, 3.974]}, "PBEsol": {"Hall_coefficient_1e-10_m3_C": {"field along a": -7.88, "field along b": 5.55, "field along c": -4.45, "mean": -2.26}, "resistivity_uohm_cm": {"along a": 28.3, "along b": 36.9, "along c": 33.9, "mean": 32.7}, "mean_free_path_nm": 6.23, "Hall_mobility_cm2_V_s": 6.9, "cell_lengths_A": [2.884, 9.288, 3.967]}, "RPBE": {"Hall_coefficient_1e-10_m3_C": {"field along a": -8.32, "field along b": 0.112, "field along c": -4.89, "mean": -4.37}, "resistivity_uohm_cm": {"along a": 31.9, "along b": 41.5, "along c": 37.9, "mean": 36.7}, "mean_free_path_nm": 5.48, "Hall_mobility_cm2_V_s": 12.0, "cell_lengths_A": [2.965, 9.481, 4.047]}}, "the_resistivity's_lab_check": "This method missed its lab check. At room temperature the main method differed from the measured phonon-limited resistivities of 10 compounds by a factor of 1.6 on average (7 too low). Studies of one compound can differ by 70%. It differed from 16 less certain values, most of which include defects' resistance, by a factor of 1.9 on average (15 too low)."}, "Hall_coefficient_at_295_K_for_assumed_scattering_1e-10_m3_C": {"r²SCAN": {"equal_mean_free_paths": {"field along a": -4.14, "field along b": 2.77, "field along c": -3.85, "mean": -1.74}, "equal_relaxation_times": {"field along a": -7.11, "field along b": 2.04, "field along c": -4.4, "mean": -3.15}}, "PBEsol": {"equal_mean_free_paths": {"field along a": -4.31, "field along b": 4.88, "field along c": -3.71, "mean": -1.05}, "equal_relaxation_times": {"field along a": -7.21, "field along b": 3.49, "field along c": -4.75, "mean": -2.82}}, "LAK": {"equal_mean_free_paths": {"field along a": -3.16, "field along b": 0.452, "field along c": -2.86, "mean": -1.85}, "equal_relaxation_times": {"field along a": -6.57, "field along b": -0.271, "field along c": -3.32, "mean": -3.39}}, "HSE06": {"equal_mean_free_paths": {"field along a": -5.66, "field along b": 1.49, "field along c": -5.16, "mean": -3.11}, "equal_relaxation_times": {"field along a": -7.3, "field along b": 1.07, "field along c": -5.35, "mean": -3.86}}}, "its_mean_for_equal_paths": {"sign": "All 4 methods with a value have it negative, though they share that assumption.", "range_across_methods_1e-10_m3_C": 2.06, "as_percent_of_their_mean_size": 110.0}, "from_that_mean": {"r²SCAN": {"sign": "as of electrons", "Hall_density_1e22_per_cm3": 3.59, "Hall_density_per_atom": 0.485, "Hall_mobility_for_each_nm_of_path_cm2_V_s": 0.844}, "PBEsol": {"sign": "as of electrons", "Hall_density_1e22_per_cm3": 5.95, "Hall_density_per_atom": 0.805, "Hall_mobility_for_each_nm_of_path_cm2_V_s": 0.516}, "LAK": {"sign": "as of electrons", "Hall_density_1e22_per_cm3": 3.37, "Hall_density_per_atom": 0.455, "Hall_mobility_for_each_nm_of_path_cm2_V_s": 0.898}, "HSE06": {"sign": "as of electrons", "Hall_density_1e22_per_cm3": 2.01, "Hall_density_per_atom": 0.271, "Hall_mobility_for_each_nm_of_path_cm2_V_s": 1.43}}, "by_band_in_r²SCAN_for_equal_paths": {"about": "The bands near the Fermi level, upwards in energy, but for those with next to no part. Two that a screw axis sticks together on a face of the zone count as one.", "bands": [{"percent_of_the_conductivity": 45.2, "part_of_the_mean_Hall_coefficient_1e-10_m3_C": 5.03}, {"percent_of_the_conductivity": 54.8, "part_of_the_mean_Hall_coefficient_1e-10_m3_C": -6.76}]}, "magnetoresistance": {"about": "The rise of the resistivity in a field, in % and to no finer than 0.001, for equal paths. It depends only on the field times the path. A mean is over fields and currents along x, y and z. These values have no lab check.", "transverse_mean": {"r²SCAN": {"100 T nm": 1.2, "1000 T nm": 37.0}, "PBEsol": {"100 T nm": 1.4, "1000 T nm": 40.0}, "LAK": {"100 T nm": 1.1, "1000 T nm": 38.0}, "HSE06": {"100 T nm": 1.1, "1000 T nm": 33.0}}, "longitudinal_mean": {"r²SCAN": {"100 T nm": 0.52, "1000 T nm": 8.8}, "PBEsol": {"100 T nm": 0.6, "1000 T nm": 10.0}, "LAK": {"100 T nm": 0.46, "1000 T nm": 8.1}, "HSE06": {"100 T nm": 0.48, "1000 T nm": 7.6}}, "in_r²SCAN_at_100_T_nm": {"field along x": {"current along x": 0.46, "current along y": 0.86, "current along z": 0.5}, "field along y": {"current along x": 1.9, "current along y": 0.62, "current along z": 1.5}, "field along z": {"current along x": 1.1, "current along y": 1.4, "current along z": 0.49}}}, "Fermi_surface": {"r²SCAN": {"rho_lambda_1e-16_ohm_m2": {"along a": 17.3, "along b": 27.8, "along c": 19.3, "mean": 20.6}, "mean_speed_1e5_m_s": 3.79, "ballistic_conductance_1e15_S_m2": {"(001)": 0.363, "(100)": 0.392, "(010)": 0.308, "(110)": 0.386, "(101)": 0.412, "(011)": 0.353, "(111)": 0.404}}, "PBEsol": {"rho_lambda_1e-16_ohm_m2": {"along a": 18.6, "along b": 24.8, "along c": 18.7, "mean": 20.3}, "mean_speed_1e5_m_s": 3.37, "ballistic_conductance_1e15_S_m2": {"(001)": 0.374, "(100)": 0.374, "(010)": 0.33, "(110)": 0.372, "(101)": 0.407, "(011)": 0.364, "(111)": 0.4}}, "LAK": {"rho_lambda_1e-16_ohm_m2": {"along a": 16.6, "along b": 30.6, "along c": 19.1, "mean": 20.7}, "mean_speed_1e5_m_s": 3.87, "ballistic_conductance_1e15_S_m2": {"(001)": 0.358, "(100)": 0.401, "(010)": 0.29, "(110)": 0.393, "(101)": 0.419, "(011)": 0.351, "(111)": 0.411}}, "HSE06": {"rho_lambda_1e-16_ohm_m2": {"along a": 17.8, "along b": 30.1, "along c": 20.5, "mean": 21.7}, "mean_speed_1e5_m_s": 4.97, "ballistic_conductance_1e15_S_m2": {"(001)": 0.341, "(100)": 0.377, "(010)": 0.283, "(110)": 0.372, "(101)": 0.392, "(011)": 0.334, "(111)": 0.385}}}, "at_0_K": {"Hall_coefficient_1e-10_m3_C": {"r²SCAN": {"equal_mean_free_paths": {"field along a": -4.79, "field along b": 3.89, "field along c": -5.16, "mean": -2.02}, "equal_relaxation_times": {"field along a": -7.44, "field along b": 3.35, "field along c": -5.12, "mean": -3.07}}}, "largest_change_of_a_component_with_finer_meshes_and_sheets_in_r²SCAN": {"equal_mean_free_paths": {"1e-10_m3_C": 0.009, "percent_of_the_largest_component": 0.2}, "equal_relaxation_times": {"1e-10_m3_C": 0.017, "percent_of_the_largest_component": 0.2}}}, "copper_calculated_likewise": {"Hall_coefficient_at_295_K_1e-10_m3_C": {"with_the_phonons'_scattering": {"r²SCAN": -0.399, "PBEsol": -0.389, "RPBE": -0.477}, "equal_mean_free_paths": {"r²SCAN": -0.357, "PBEsol": -0.358, "LAK": -0.35, "HSE06": -0.375}, "equal_relaxation_times": {"r²SCAN": -0.452, "PBEsol": -0.453, "LAK": -0.444, "HSE06": -0.472}}, "transverse_magnetoresistance_at_100_T_nm_percent": {"r²SCAN": 0.027, "PBEsol": 0.027, "LAK": 0.027, "HSE06": 0.028}}, "structure_in_r²SCAN": {"conventional_cell": {"lengths_A": [2.9061, 9.3669, 3.9741], "angles_deg": [90.0, 90.0, 90.0]}, "primitive_vectors_A": [[1.453, -4.6835, 0.0], [1.453, 4.6835, 0.0], [0.0, 0.0, 3.9741]], "fractional_sites": [["Ti", 0.8578, 0.1422, 0.25], ["Ti", 0.1422, 0.8578, 0.75], ["Ni", 0.5852, 0.4148, 0.25], ["Ni", 0.4148, 0.5852, 0.75]]}, "notes_on_the_results": {"doubts": ["In HSE06 the program warned of a possible lower state, with a gap or unpaired spins, though true metals can get that warning too. None was searched for.", "In r²SCAN its bands' parts of the mean Hall coefficient for equal paths nearly cancel, so unequal scattering could change even its sign."]}, "run_times": ["r²SCAN relaxation of the crystal, with a search for lower electronic states, in our DFT code (4 atoms): 138 s on 32 vCPUs (Intel Xeon).", "r²SCAN Fermi sheets at 295 K, with their orbits in a magnetic field, in our DFT code (4 atoms): 181 s on 16 vCPUs (Intel Xeon).", "r²SCAN Fermi sheets at 0 K, with their orbits in a magnetic field, in our DFT code, 2 runs (4 atoms): 45 to 82 s each on 16 vCPUs (AMD EPYC, Intel Xeon).", "PBEsol Fermi sheets at 295 K, with their orbits in a magnetic field, in our DFT code (4 atoms): 76 s on 16 vCPUs (Intel Xeon).", "LAK Fermi sheets at 295 K, with their orbits in a magnetic field, in our DFT code (4 atoms): 64 s on 16 vCPUs (Intel Xeon).", "HSE06 Fermi sheets at 295 K, with their orbits in a magnetic field, in our DFT code (4 atoms): 68 s on 16 vCPUs (AMD EPYC 9R45).", "r²SCAN phonons and their Hall coefficient, in our DFT code (4 atoms): 1,295 s on 32 vCPUs (AMD EPYC).", "PBEsol relaxation of the crystal, with a search for lower electronic states, in our DFT code (4 atoms): 47 s on 32 vCPUs (AMD EPYC).", "PBEsol phonons and their Hall coefficient, in our DFT code (4 atoms): 3,286 s on 32 vCPUs (Intel Xeon).", "RPBE relaxation of the crystal, with a search for lower electronic states, in our DFT code (4 atoms): 81 s on 32 vCPUs (Intel Xeon).", "RPBE phonons and their Hall coefficient, in our DFT code (4 atoms): 1,475 s on 32 vCPUs (Intel Xeon)."]}